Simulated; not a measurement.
{"formula": "MnB2", "space_group": "P6/mmm", "property": "sound speeds, the Debye temperature, and rough estimates of the thermal conductivity", "method": {"name": "Christoffel's equation for sound, starting from the crystal as relaxed in BLYP", "program": "dft", "run_in": "BLYP", "by_quantity": ["Debye temperature, longitudinal speed of sound, transverse speed of sound: BLYP, from the elastic constants"], "in_general": "The elastic constants, from strained cells in the ground state's own method, give the speeds and the Debye temperature. Cahill's model gives the conductivity of a glass, and Slack's formula a rough one for the crystal, with no scattering calculated and the anharmonicity guessed from Poisson's ratio. In our test on 51 measured crystals, with r²SCAN's elastic constants, Slack's was typically off by a factor of 2.6, either way. The ground state's own program gives the stresses. Our own scripts fit the elastic constants to them, and apply the published formulas."}, "structure": {"cell": {"a": 3.002, "c": 3.07}, "sites": [["Mn", "1a", 0, 0, 0], ["B", "2d", "1/3", "2/3", 0.5]], "relaxed_in": "BLYP", "starting_structure": "a measured one from the Crystallography Open Database"}, "values": {"longitudinal_sound_speed_of_a_polycrystal_in_km/s": 8.55, "shear_sound_speed_of_a_polycrystal_in_km/s": 5.09, "Debye_mean_of_the_sound_speeds_in_km/s": 5.52, "highest_sound_speed_in_any_direction_in_km/s": 9.83, "lowest_sound_speed_in_any_direction_in_km/s": 4.21, "acoustic_impedance_of_a_polycrystal_in_MRayl": 45.4, "Debye_temperature_from_the_elastic_constants_in_K": 823, "least_lattice_thermal_conductivity_at_300_K_by_Cahill's_model_in_W/(m_K)": 1.75, "lattice_thermal_conductivity_at_300_K_by_Slack's_formula_in_W/(m_K)": null}, "notes_on_the_results": {"notes": ["Sound, from the elastic constants by the DFT code's BLYP: in a polycrystal 8.55 km/s lengthwise and 5.09 in shear, from a bulk modulus of 205 GPa, a shear modulus of 138 GPa and a density of 5.30 g/cm³. Its acoustic impedance is 45.4 MRayl.", "The three waves' speeds in km/s are 9.83, 6.21 and 4.21 along a; 7.43, 4.21 and 4.21 along c. Over all directions they range from 4.21 to 9.83.", "Debye temperature: 823 K, from a mean speed of 5.52 km/s, which is over the single crystal's directions and weights the slowest waves most.", "Cahill's model gives 1.75 W/(m K) at 300 K for the conductivity that its lattice would have as a glass, which is roughly the least that it could have.", "In BLYP it is a metal, whose electrons carry and scatter heat, so Slack's estimate is left out."]}, "run_times": {"this_calculation": ["BLYP relaxation in a fixed cell for the elastic constants, 5 runs (6 atoms, 5,324 k-points, spin-polarised): from 3 s (1 step) to 75 s (3 steps) on 16 vCPUs, summing to 2.5 min."]}}